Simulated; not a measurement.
{"formula": "YCuIn2", "space_group": "I4/mmm", "property": "relaxed structure and formation energy", "method": {"name": "r²SCAN", "program": "dft", "known_error": "On alloys and other crystals with few anions or none in our tests, it missed measured formation enthalpies by 0.05 eV per atom and volumes by 1.5% on average. Its competing phases and elements may have used any of our builds. Put on one zero, their energies agreed within 0.13 meV per atom in nine of ten, but about one magnetic run in fifty ended in another state."}, "notes": ["A learned potential took the relaxation's first steps, and DFT finished it. No distortion of lower symmetry was looked for, except any that an order of spins or orbitals brings, so the crystal may be unstable against one.", "The hull is built from a list of measured and predicted phases of these elements, in the same method. Most of those were relaxed by a learned potential and then loosely by DFT, which in a few left the potential's cell as it was.", "In our tests the cohesive energies of 22 transition metals missed by 0.4 eV per atom on average, and a compound carries its elements' errors in proportion.", "The states at the Fermi level are averaged over about 0.1 eV.", "A label such as In1 counts that element's sites, in the structure's order.", "The formation energy is relative to hcp Y (ferromagnetic in r²SCAN, unlike the real metal; the moments lower that metal by about 40 meV per Y atom), fcc Cu and tetragonal In.", "Our list of phases has no other structure of this formula, so none was compared."], "values": {"formation_energy_eV_per_atom": -0.447, "energy_above_hull_meV_per_atom": 20, "cohesive_energy_eV_per_atom": 3.65, "band_gap_eV": 0.0, "states_at_fermi_level_per_eV_per_atom": 0.28, "unenhanced_sommerfeld_coefficient_mJ_per_K2_per_mol_of_atoms": 0.65, "density_g_per_cm3": 7.42, "volume_Å3_per_atom": 21.37, "magnetic_order": "none", "dimensions_of_bonding": 3, "is_polar": false, "nearest_neighbours_Å": {"Cu–In": 2.76, "Y–Cu": 2.93, "Y–In": 3.2}, "neighbours": {"Y": "4 Cu at 2.93 Å and 9 In (4 at 3.20, 4 at 3.26 and 1 at 3.36 Å)", "Cu": "4 In at 2.76 Å, 4 Y at 2.93 Å and 4 Cu at 3.25 Å", "In1": "4 Y at 3.20 Å and 8 In (4 at 3.25 and 4 at 3.40 Å) [cuboctahedron]", "In2": "4 Cu at 2.76 Å, 5 Y (4 at 3.26 and 1 at 3.36 Å) and 4 In at 3.40 Å"}, "lowest_mixture_of_other_formulas": [{"formula": "YIn3", "space_group": "Pm-3m", "share_of_atoms": 0.375, "formation_energy_eV_per_atom": -0.528, "structure_is_from": "the Materials Project"}, {"formula": "YCu4In", "space_group": "F-43m", "share_of_atoms": 0.375, "formation_energy_eV_per_atom": -0.304, "structure_is_from": "the Materials Project"}, {"formula": "Y3In5", "space_group": "Pnma", "share_of_atoms": 0.25, "formation_energy_eV_per_atom": -0.621, "structure_is_from": "the Materials Project"}], "energy_above_that_mixture_meV_per_atom": 20}, "structure": {"cell": {"a": 4.591, "c": 16.215}, "sites": [["Y", "4e", 0, 0, 0.1376], ["Cu", "4d", 0, 0.5, 0.25], ["In", "4c", 0, 0.5, 0], ["In", "4e", 0, 0, 0.3449]], "relaxed_in": "r²SCAN", "before_relaxation": {"source": "a calculated one from the Alexandria database", "space_group": "I4/mmm", "cell": {"a": 4.627, "c": 16.368}, "sites": [["Y", "4e", 0, 0, 0.1375], ["Cu", "4d", 0, 0.5, 0.25], ["In", "4c", 0, 0.5, 0], ["In", "4e", 0, 0, 0.3458]]}}, "notes_on_the_results": {"notes": ["The relaxed crystal is itself among the listed phases, one from Alexandria.", "No lower state came from starting with parallel spins.", "Its electrons could fill whole bands, but these overlap the next by at least 1.21 eV."]}, "run_times": {"relaxation_and_ground_state": ["The learned potential PET-MAD, first guess at the structure, which DFT may not use (8 atoms): 15 s on 4 vCPUs (Intel Xeon).", "r²SCAN single point, 5 runs (8 atoms): from 7 s (243 k-points, light settings) to 11 s (512 k-points) on 4 vCPUs (AMD EPYC), summing to 47 s.", "r²SCAN relaxation (8 atoms, 243 k-points, 5 steps): 16 s on 4 vCPUs (AMD EPYC).", "r²SCAN relaxation (8 atoms, 512 k-points, 4 steps): 9 s on 16 vCPUs (AMD EPYC).", "r²SCAN single point with band energies (8 atoms, 243 k-points, bands at 128 k-points): 22 s on 4 vCPUs (AMD EPYC).", "Together these used 9.1 vCPU-minutes."]}}